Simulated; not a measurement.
{"formula": "TlCdInBr4", "space_group": "P2_1/m", "property": "Bader charges", "method": {"name": "r²SCAN+rVV10, with Bader's analysis of the density", "program": "our DFT code", "known_error": "In our tests on over 100 crystals, our DFT code's and VASP's mean charges of an element differed by 0.01 e in the median, and by about 0.3 e at most, in perchlorates, where our DFT code's match a calculation with all the electrons."}, "notes": ["A Bader charge is not an oxidation state: in a salt it's usually smaller, and in an alloy it also counts how the atoms share the space.", "Our own script averages the atoms' charges, and gives any maximum of the density on a bond between two like atoms of a non-metal or metalloid to those atoms.", "The values leave out spin–orbit coupling.", "The remaining notes are on the crystal's structure and ground state.", "Without spin–orbit coupling, the gap in r²SCAN+rVV10 of a halide of Tl or Pb is typically about 10% too narrow.", "With spin–orbit coupling a gap in r²SCAN+rVV10 is usually too narrow, so it needn't be nearer the real one than the gap without."], "structure": {"cell": {"a": 7.465, "b": 7.389, "c": 8.918, "beta": 107.83}, "sites": [["Tl", "2e", 0.2234, 0.25, 0.055], ["Cd", "2e", 0.7693, 0.25, 0.2001], ["In", "2e", 0.2487, 0.25, 0.5585], ["Br", "2e", 0.5707, 0.25, 0.3911], ["Br", "2e", 0.5834, 0.25, 0.9035], ["Br", "4f", -0.0196, 0.0107, 0.7329]], "relaxed_in": "r²SCAN+rVV10", "starting_structure": "a calculated one from the Alexandria database"}, "values": {"mean_charges_e": {"Tl": 0.69, "Cd": 0.98, "In": 0.77, "Br": -0.61}, "mean_basin_volumes_Å3": {"Tl": 31.9, "Cd": 20.1, "In": 30.4, "Br": 37.9}}, "ground_state": {"method": "r²SCAN+rVV10", "program": "our DFT code", "energy_above_hull_meV_per_atom": 70, "magnetic_order": "none"}, "run_times": {"this_property": ["Our DFT code, r²SCAN+rVV10 single point with Bader charges (14 atoms, 90 k-points): 13 s on 16 vCPUs (Intel Xeon)."]}}